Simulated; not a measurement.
{"formula": "Li2ZnSnSe4", "space_group": "Pc", "property": "relaxed structure and ground state", "method": {"name": "r²SCANh", "program": "dft", "in_general": "The crystal is relaxed with density functional theory in a plane-wave PAW code, using r²SCANh, a hybrid of r²SCAN with a tenth of exact exchange, with spin. DFT starts from a learned potential's guess (PET-MAD or PET-OMat) where that lies near the starting structure, and from the starting structure too where the guess goes far. A few collinear magnetic orders are tried wherever a moment survives, and the relaxation keeps the starting symmetry unless such an order lowers it. All this is at 0 K, for perfectly ordered crystals, without zero-point energy, spin–orbit coupling, a Hubbard U or long-range dispersion forces. Here r²SCAN relaxes each crystal first and searches its magnetic orders. r²SCANh then relaxes it again on a coarser k-mesh, and its energy is corrected to the usual mesh by the change that r²SCAN shows between the two. That leaves an error of about 2 meV per atom in an insulator, and up to 20 in a metal. Where both functionals give a crystal no moments and a gap of over 0.15 eV, and r²SCAN shows that the coarser mesh displaces its structure, that is corrected in the same way."}, "structure": {"cell": {"a": 6.724, "b": 7.055, "c": 10.724, "beta": 128.8}, "sites": [["Li", "2a", 0, 0.16, 0], ["Li", "2a", 0.253, 0.3345, 0.7547], ["Zn", "2a", 0.747, 0.3246, 0.2504], ["Sn", "2a", 0.4989, 0.1732, 0.5026], ["Se", "2a", 0.117, 0.182, 0.498], ["Se", "2a", 0.382, 0.3278, 0.2519], ["Se", "2a", 0.6268, 0.1661, 0.008], ["Se", "2a", 0.8679, 0.3452, 0.75]], "relaxed_in": "r²SCANh", "starting_structure": "a measured one from the Crystallography Open Database", "before_relaxation": {"space_group": "Pc", "cell": {"a": 6.685, "b": 7.03, "c": 10.671, "beta": 128.74}, "sites": [["Li", "2a", 0, 0.159, 0], ["Li", "2a", 0.262, 0.3307, 0.766], ["Zn", "2a", 0.7396, 0.3249, 0.248], ["Sn", "2a", 0.4905, 0.1733, 0.4991], ["Se", "2a", 0.1115, 0.1819, 0.4969], ["Se", "2a", 0.3713, 0.329, 0.2493], ["Se", "2a", 0.6181, 0.165, 0.0036], ["Se", "2a", 0.8616, 0.343, 0.7473]]}}, "values": {"volume_Å3_per_atom": 24.78, "density_g_per_cm3": 4.3, "formation_energy_eV_per_atom": -0.984, "band_gap_eV": 2.67, "least_direct_gap_eV": 2.67, "magnetic_order": "none"}, "measured": ["Measured at an unlisted temperature: a = 6.685 Å, b = 7.030 Å, c = 10.671 Å and β = 128.74° (Zhang et al., Dalton Transactions, 2015; COD 7035178). The relaxed volume is 1.4% larger. In the measured cell, the relaxed fractional coordinates put every atom within 0.11 Å of its measured place."], "notes_on_the_results": {"notes": ["Relaxed Li₂ZnSnSe₄: space group Pc, 16 atoms in the primitive cell, 24.78 Å³ per atom, 4.30 g/cm³", "Neighbours: Li1 and Li2 have 4 Se at 2.53 to 2.59 Å [LiSe₄ tetrahedron, angles 106 to 114°]. Zn has 4 Se (1 at 2.44, 1 at 2.45 and 2 at 2.47 Å) [ZnSe₄ tetrahedron, angles 106 to 113°]. Sn has 4 Se (3 at 2.53 and 1 at 2.54 Å) [SnSe₄ tetrahedron]. Se1, Se2, Se3 and Se4 have 1 Zn at 2.44 to 2.47 Å, 2 Li at 2.53 to 2.59 Å and 1 Sn at 2.53 to 2.54 Å.", "Formation energy: −0.984 eV per atom, from bcc Li (space group Im-3m), hcp Zn (space group P6_3/mmc), grey Sn (space group Fd-3m) and trigonal Se (space group P3_121).", "Magnetism: no moments.", "r²SCAN had relaxed the crystal to 24.89 Å³ per atom.", "Band gap (r²SCANh): 2.67 eV, direct, at Γ. On this structure r²SCAN's gap is 2.11 eV, and direct."]}, "run_times": {"this_calculation": ["r²SCAN single point, 2 runs (16 atoms): 10 s (18 k-points) and 24 s (36 k-points, spin-polarised) on 4 vCPUs (AMD EPYC).", "r²SCAN single point, 2 runs (16 atoms, 96 k-points): 9 to 17 s each on 16 vCPUs (AMD EPYC).", "r²SCAN relaxation (16 atoms, 36 k-points, 4 steps): 8 s on 16 vCPUs (AMD EPYC).", "r²SCANh relaxation (16 atoms, 18 k-points, 4 steps): 62 s on 16 vCPUs (AMD EPYC).", "r²SCAN single point with band energies (16 atoms, 36 k-points, bands at 90 k-points): 15 s on 16 vCPUs (AMD EPYC).", "r²SCAN single point with band energies (16 atoms, 36 k-points, bands at 6 k-points): 38 s on 4 vCPUs (Intel Xeon).", "r²SCANh single point with band energies (16 atoms, 36 k-points, bands at 3 k-points): 46 s on 16 vCPUs (AMD EPYC).", "Together these used 47 vCPU-minutes."]}}